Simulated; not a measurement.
{"series": "Ba on Al's site in different crystals", "what_changes": "the host, in order of its band gap", "about": "These values are gathered from the members' own records, and the series may have further members that aren't given here. A pair of members is compared in the methods that have both. The methods disagree on it if two put it in opposite orders, each by more than any stated margin, and it's otherwise too close to tell if one is within that margin. Signs are counted likewise. A percentage is null where the mean size is within the margin. Agreement between methods doesn't show that they're right.", "quantities": [{"quantity": "the donor level, at which it stops being positive, in eV below the conduction-band bottom", "methods_and_checks": ["Each member is one guest atom in a supercell at one k-point, corrected for the cell's size, and usually by a larger cell in r²SCAN, which in narrow gaps has four. With VASP its structures were searched for in PBEsol and relaxed in r²SCAN, with rVV10 where that is named. The hybrids HSE06 and DD-RSH-CAM, in our DFT code, start mainly from those and from each other's, and r²SCAN's levels are set against HSE06's band edges, so the three aren't independent. Spin–orbit coupling is left out. Where an element has several sites, members may be on different ones. A value that isn't settled is left out, and the members' own records have further doubts. On 104 measured levels r²SCAN was 14% of the gap off on average, which passed our mark. It missed on 3d metals on a site and in Ge. On 105 measured levels HSE06 was 13% of the gap off on average, which passed our mark. It missed on 3d metals on a site, on interstitials and in Ge. On 98 measured levels DD-RSH-CAM was 16% of the gap off on average, which passed our mark. It missed on 3d metals on a site, on interstitials, in Ge, on single acceptors, on interstitial hydrogen and on 3d metals. The tests of the method as it's run here weren't blind: the calculation, and our rules for which values count, were refined after results on those cases had been seen, though nothing was fitted to them. In earlier blind tests against measurement, all three passed our mark on hydrogen and missed it on single donors, and r²SCAN passed it on 3d metals and missed it on single acceptors. A level in the gap is never negative, so the tally of signs says nothing here."], "members": [{"member": "GaAlSb2 (P-4m2)", "note": "It is (+1/−1) in DD-RSH-CAM. None is counted, though there may be one, in r²SCAN+rVV10.", "HSE06": 0.74, "DD-RSH-CAM": 0.76}, {"member": "Al2SbAs (P-4m2)", "r²SCAN+rVV10": 1.13, "HSE06": 1.24, "DD-RSH-CAM": 1.22}, {"member": "Ga7AlAs8 (F-43m)", "note": "It isn't settled in r²SCAN.", "HSE06": 1.27, "DD-RSH-CAM": 1.4}, {"member": "Al4Sb3As (P-43m)", "note": "It has no larger supercell. In HSE06 a state came from a start with a further trapped hole, which r²SCAN+rVV10 wasn't given.", "r²SCAN+rVV10": 1.25, "HSE06": 1.36, "DD-RSH-CAM": 1.38}, {"member": "Ga3AlAs4 (P-43m)", "r²SCAN": 1.37, "HSE06": 1.38, "DD-RSH-CAM": 1.55}, {"member": "Al8SbAs7 (F-43m)", "note": "None is counted, though there may be one, in r²SCAN and HSE06.", "DD-RSH-CAM": 1.52}, {"member": "AlSb (F-43m)", "r²SCAN+rVV10": 1.31, "HSE06": 1.4, "DD-RSH-CAM": 1.38}, {"member": "GaAlAs2 (P-4m2)", "note": "None is counted, though there may be one, in r²SCAN.", "HSE06": 1.58, "DD-RSH-CAM": 1.65}, {"member": "AlAs (F-43m)", "r²SCAN": 1.41, "HSE06": 1.39, "DD-RSH-CAM": 1.42}, {"member": "InAl3As4 (P-43m)", "note": "None is counted, though there may be one, in r²SCAN.", "HSE06": 1.92, "DD-RSH-CAM": 1.95}, {"member": "Ga3AlP4 (P-43m)", "r²SCAN": 1.92, "HSE06": 1.9, "DD-RSH-CAM": 1.9}, {"member": "InAlP2 (P-4m2)", "note": "It is (+2/0) in HSE06 and DD-RSH-CAM. It isn't settled in r²SCAN.", "HSE06": 2.15, "DD-RSH-CAM": 2.19}, {"member": "AlP (F-43m)", "r²SCAN": 1.52, "HSE06": 1.46, "DD-RSH-CAM": 1.54}, {"member": "GaAl3P4 (P-43m)", "note": "None is counted, though there may be one, in r²SCAN.", "HSE06": 1.79, "DD-RSH-CAM": 1.82}, {"member": "InAl3P4 (P-43m)", "note": "It is (+2/0) in HSE06. It isn't settled in r²SCAN.", "HSE06": 2.07, "DD-RSH-CAM": 2.12}, {"member": "YAl3N4 (Cm)", "note": "None is counted, though there may be one, in r²SCAN. In HSE06 and DD-RSH-CAM a state came from a start with a further trapped hole, which r²SCAN wasn't given.", "HSE06": 3.36, "DD-RSH-CAM": 3.35}, {"member": "InAl7N8 (Cm)", "note": "It isn't settled in r²SCAN.", "HSE06": 3.95, "DD-RSH-CAM": 4.03}, {"member": "Al7BN8 (Cm)", "note": "It is (+2/0) in HSE06 and DD-RSH-CAM. It isn't settled in r²SCAN.", "HSE06": 3.69, "DD-RSH-CAM": 3.88}, {"member": "LaAlO3 (R-3c)", "note": "It is (+1/−1) in HSE06 and DD-RSH-CAM. It rests on a trapped carrier's orbital in r²SCAN. It has no larger supercell.", "r²SCAN": 3.38, "HSE06": 3.45, "DD-RSH-CAM": 3.63}, {"member": "GaAl7N8 (Cm)", "note": "None is counted, though there may be one, in r²SCAN.", "HSE06": 4.49, "DD-RSH-CAM": 4.61}, {"member": "ScAl7N8 (Cm)", "note": "None is counted, though there may be one, in r²SCAN.", "HSE06": 4.48, "DD-RSH-CAM": 4.54}, {"member": "AlN (P6_3mc)", "note": "It isn't settled in r²SCAN.", "HSE06": 4.68, "DD-RSH-CAM": 4.81}, {"member": "Y3Al5O12 (Ia-3d)", "note": "It is (+1/−1) in HSE06 and DD-RSH-CAM. It isn't settled in r²SCAN.", "HSE06": 4.28, "DD-RSH-CAM": 4.88}, {"member": "MgAl2O4 (Fd-3m)", "note": "None is counted, though there may be one, in r²SCAN.", "HSE06": 6.11, "DD-RSH-CAM": 6.66}, {"member": "Al2O3 (R-3c)", "note": "None is counted, though there may be one, in r²SCAN.", "HSE06": 6.85, "DD-RSH-CAM": 7.42}], "agreement": {"margin": 0.05, "all methods": {"on_each_member's_sign": {"agree": 24, "disagree": 0}, "on_each_pair's_order": {"agree": 260, "disagree": 3, "too_close_to_tell": 13}}, "HSE06 against DD-RSH-CAM": {"on_each_member's_sign": {"agree": 24, "disagree": 0}, "on_each_pair's_order": {"agree": 260, "disagree": 3, "too_close_to_tell": 13}, "mean_difference": -0.129, "mean_absolute_difference_as_percent_of_the_mean_size": 4.6, "mean_absolute_difference_in_changes_between_members_as_percent_of_their_mean_size": 8.7}, "r²SCAN against DD-RSH-CAM": {"on_each_member's_sign": {"agree": 5, "disagree": 0}, "on_each_pair's_order": {"agree": 8, "disagree": 0, "too_close_to_tell": 2}, "mean_difference": -0.088, "mean_absolute_difference_as_percent_of_the_mean_size": 4.8, "mean_absolute_difference_in_changes_between_members_as_percent_of_their_mean_size": 14.9}, "r²SCAN+rVV10 against DD-RSH-CAM": {"on_each_member's_sign": {"agree": 3, "disagree": 0}, "on_each_pair's_order": {"agree": 2, "disagree": 0, "too_close_to_tell": 1}, "mean_difference": -0.0967, "mean_absolute_difference_as_percent_of_the_mean_size": 7.3, "mean_absolute_difference_in_changes_between_members_as_percent_of_their_mean_size": 37.5}}}, {"quantity": "the acceptor level, at which it turns negative, in eV above the valence-band top", "methods_and_checks": ["Each member is one guest atom in a supercell at one k-point, corrected for the cell's size, and usually by a larger cell in r²SCAN, which in narrow gaps has four. With VASP its structures were searched for in PBEsol and relaxed in r²SCAN, with rVV10 where that is named. The hybrids HSE06 and DD-RSH-CAM, in our DFT code, start mainly from those and from each other's, and r²SCAN's levels are set against HSE06's band edges, so the three aren't independent. Spin–orbit coupling is left out. Where an element has several sites, members may be on different ones. A value that isn't settled is left out, and the members' own records have further doubts. On 104 measured levels r²SCAN was 14% of the gap off on average, which passed our mark. It missed on 3d metals on a site and in Ge. On 105 measured levels HSE06 was 13% of the gap off on average, which passed our mark. It missed on 3d metals on a site, on interstitials and in Ge. On 98 measured levels DD-RSH-CAM was 16% of the gap off on average, which passed our mark. It missed on 3d metals on a site, on interstitials, in Ge, on single acceptors, on interstitial hydrogen and on 3d metals. The tests of the method as it's run here weren't blind: the calculation, and our rules for which values count, were refined after results on those cases had been seen, though nothing was fitted to them. In earlier blind tests against measurement, all three passed our mark on hydrogen and missed it on single donors, and r²SCAN passed it on 3d metals and missed it on single acceptors. A level in the gap is never negative, so the tally of signs says nothing here."], "members": [{"member": "GaAlSb2 (P-4m2)", "note": "It is (+1/−1) in DD-RSH-CAM.", "r²SCAN+rVV10": 0.52, "HSE06": 0.38, "DD-RSH-CAM": 0.4}, {"member": "Al2SbAs (P-4m2)", "r²SCAN+rVV10": 0.67, "HSE06": 0.57, "DD-RSH-CAM": 0.62}, {"member": "Ga7AlAs8 (F-43m)", "note": "It rests on a trapped carrier's orbital in r²SCAN.", "r²SCAN": 0.8, "HSE06": 0.73, "DD-RSH-CAM": 0.79}, {"member": "Al4Sb3As (P-43m)", "note": "It has no larger supercell. In HSE06 a state came from a start with a further trapped hole, which r²SCAN+rVV10 wasn't given.", "r²SCAN+rVV10": 0.67, "HSE06": 0.53, "DD-RSH-CAM": 0.59}, {"member": "Ga3AlAs4 (P-43m)", "r²SCAN": 0.76, "HSE06": 0.67, "DD-RSH-CAM": 0.75}, {"member": "Al8SbAs7 (F-43m)", "r²SCAN": 0.82, "HSE06": 0.69, "DD-RSH-CAM": 0.8}, {"member": "AlSb (F-43m)", "r²SCAN+rVV10": 0.85, "HSE06": 0.68, "DD-RSH-CAM": 0.73}, {"member": "GaAlAs2 (P-4m2)", "note": "It rests on a trapped carrier's orbital in r²SCAN.", "r²SCAN": 0.88, "HSE06": 0.75, "DD-RSH-CAM": 0.83}, {"member": "AlAs (F-43m)", "r²SCAN": 1.24, "HSE06": 1.16, "DD-RSH-CAM": 1.27}, {"member": "InAl3As4 (P-43m)", "note": "It rests on a trapped carrier's orbital in r²SCAN.", "r²SCAN": 0.94, "HSE06": 0.8, "DD-RSH-CAM": 0.91}, {"member": "Ga3AlP4 (P-43m)", "r²SCAN": 1.01, "HSE06": 0.88, "DD-RSH-CAM": 0.98}, {"member": "InAlP2 (P-4m2)", "note": "It rests on a trapped carrier's orbital in r²SCAN.", "r²SCAN": 0.84, "HSE06": 0.67, "DD-RSH-CAM": 0.77}, {"member": "AlP (F-43m)", "r²SCAN": 1.42, "HSE06": 1.29, "DD-RSH-CAM": 1.44}, {"member": "GaAl3P4 (P-43m)", "note": "It rests on a trapped carrier's orbital in r²SCAN.", "r²SCAN": 1.18, "HSE06": 1.05, "DD-RSH-CAM": 1.18}, {"member": "InAl3P4 (P-43m)", "note": "It rests on a trapped carrier's orbital in r²SCAN.", "r²SCAN": 1.08, "HSE06": 0.92, "DD-RSH-CAM": 1.05}, {"member": "YAl3N4 (Cm)", "note": "It rests on a trapped carrier's orbital in r²SCAN. In HSE06 and DD-RSH-CAM a state came from a start with a further trapped hole, which r²SCAN wasn't given.", "r²SCAN": 0.69, "HSE06": 0.63, "DD-RSH-CAM": 1.2}, {"member": "InAl7N8 (Cm)", "note": "It rests on a trapped carrier's orbital in r²SCAN.", "r²SCAN": 1.64, "HSE06": 1.35, "DD-RSH-CAM": 1.97}, {"member": "Al7BN8 (Cm)", "note": "It rests on a trapped carrier's orbital in r²SCAN.", "r²SCAN": 1.81, "HSE06": 1.47, "DD-RSH-CAM": 2.1}, {"member": "LaAlO3 (R-3c)", "note": "It is (+1/−1) in HSE06 and DD-RSH-CAM. It rests on a trapped carrier's orbital in r²SCAN. It has no larger supercell.", "r²SCAN": 2.1, "HSE06": 2.03, "DD-RSH-CAM": 2.79}, {"member": "GaAl7N8 (Cm)", "note": "It rests on a trapped carrier's orbital in r²SCAN.", "r²SCAN": 1.89, "HSE06": 1.57, "DD-RSH-CAM": 2.23}, {"member": "ScAl7N8 (Cm)", "note": "It rests on a trapped carrier's orbital in r²SCAN.", "r²SCAN": 1.66, "HSE06": 1.43, "DD-RSH-CAM": 2.05}, {"member": "AlN (P6_3mc)", "note": "It rests on a trapped carrier's orbital in r²SCAN.", "r²SCAN": 1.86, "HSE06": 1.53, "DD-RSH-CAM": 2.22}, {"member": "Y3Al5O12 (Ia-3d)", "note": "It is (+1/−1) in HSE06 and DD-RSH-CAM. It rests on a trapped carrier's orbital in r²SCAN.", "r²SCAN": 2.2, "HSE06": 2.01, "DD-RSH-CAM": 3.2}, {"member": "MgAl2O4 (Fd-3m)", "note": "It rests on a trapped carrier's orbital in r²SCAN.", "r²SCAN": 2.27, "HSE06": 1.59, "DD-RSH-CAM": 2.96}, {"member": "Al2O3 (R-3c)", "note": "It rests on a trapped carrier's orbital in r²SCAN.", "r²SCAN": 2.5, "HSE06": 1.74, "DD-RSH-CAM": 2.93}], "agreement": {"margin": 0.05, "all methods": {"on_each_member's_sign": {"agree": 25, "disagree": 0}, "on_each_pair's_order": {"agree": 263, "disagree": 12, "too_close_to_tell": 25}}, "DD-RSH-CAM against HSE06": {"on_each_member's_sign": {"agree": 25, "disagree": 0}, "on_each_pair's_order": {"agree": 268, "disagree": 8, "too_close_to_tell": 24}, "mean_difference": 0.386, "mean_absolute_difference_as_percent_of_the_mean_size": 35.5, "mean_absolute_difference_in_changes_between_members_as_percent_of_their_mean_size": 78.2}, "r²SCAN against HSE06": {"on_each_member's_sign": {"agree": 21, "disagree": 0}, "on_each_pair's_order": {"agree": 188, "disagree": 4, "too_close_to_tell": 18}, "mean_difference": 0.22, "mean_absolute_difference_as_percent_of_the_mean_size": 18.5, "mean_absolute_difference_in_changes_between_members_as_percent_of_their_mean_size": 34.9}, "r²SCAN+rVV10 against HSE06": {"on_each_member's_sign": {"agree": 4, "disagree": 0}, "on_each_pair's_order": {"agree": 5, "disagree": 0, "too_close_to_tell": 1}, "mean_difference": 0.138, "mean_absolute_difference_as_percent_of_the_mean_size": 25.5, "mean_absolute_difference_in_changes_between_members_as_percent_of_their_mean_size": 22.3}}}, {"quantity": "formation energy from the elements at 0 K, with the Fermi level in mid-gap, in eV", "methods_and_checks": ["The guest comes from its element at 0 K, and any atom that it replaces returns to its own, so no compound limits their chemical potentials. The Fermi level is in the middle of HSE06's gap, and each method has its own lowest charge there. The elements have r²SCAN's structures and magnetic orders in each method, but for weak moments and moves worth under 0.05 eV, and any change that r²SCAN found in a larger supercell is added in each. Unless it's noted otherwise, the r²SCAN and rev-vdW-DF2 values are VASP's, shifted by our DFT code's difference from it on single points in r²SCAN. The HSE06 value comes from the same code and supercells as its levels, with no dispersion forces. The rev-vdW-DF2 value comes from single points in VASP on r²SCAN's structures and spins, at each charge within 0.5 eV of the lowest in r²SCAN. HSE06's and rev-vdW-DF2's formation energies haven't been checked against measurements."], "members": [{"member": "GaAlSb2 (P-4m2)", "r²SCAN+rVV10": 0.92, "HSE06": 1.16, "rev-vdW-DF2": 0.81}, {"member": "Al2SbAs (P-4m2)", "note": "The charge in mid-gap is 0 in r²SCAN+rVV10, −1 in HSE06, −1 in rev-vdW-DF2.", "r²SCAN+rVV10": 1.08, "HSE06": 1.31, "rev-vdW-DF2": 1.16}, {"member": "Ga7AlAs8 (F-43m)", "note": "The charge in mid-gap is 0 in r²SCAN, −1 in HSE06.", "r²SCAN": 2.05, "HSE06": 2.29}, {"member": "Al4Sb3As (P-43m)", "note": "It has no larger supercell. In HSE06 a state came from a start with a further trapped hole, which r²SCAN+rVV10 wasn't given.", "r²SCAN+rVV10": 0.78, "HSE06": 0.99, "rev-vdW-DF2": 0.87}, {"member": "Ga3AlAs4 (P-43m)", "r²SCAN": 2.0, "HSE06": 2.16, "rev-vdW-DF2": 1.92}, {"member": "Al8SbAs7 (F-43m)", "note": "The charge in mid-gap is −1 in r²SCAN, −1 in HSE06, 0 in rev-vdW-DF2.", "r²SCAN": 1.42, "HSE06": 1.52, "rev-vdW-DF2": 1.44}, {"member": "AlSb (F-43m)", "r²SCAN+rVV10": 0.87, "HSE06": 1.06, "rev-vdW-DF2": 0.77}, {"member": "GaAlAs2 (P-4m2)", "r²SCAN": 1.92, "HSE06": 2.06, "rev-vdW-DF2": 1.83}, {"member": "AlAs (F-43m)", "r²SCAN": 1.85, "HSE06": 2.02, "rev-vdW-DF2": 1.71}, {"member": "InAl3As4 (P-43m)", "r²SCAN": 1.42, "HSE06": 1.53, "rev-vdW-DF2": 1.48}, {"member": "Ga3AlP4 (P-43m)", "r²SCAN": 2.92, "HSE06": 3.02, "rev-vdW-DF2": 2.76}, {"member": "InAlP2 (P-4m2)", "r²SCAN": 1.54, "HSE06": 1.62, "rev-vdW-DF2": 1.49}, {"member": "AlP (F-43m)", "r²SCAN": 2.6, "HSE06": 2.75, "rev-vdW-DF2": 2.43}, {"member": "GaAl3P4 (P-43m)", "note": "The charge in mid-gap is 0 in r²SCAN, −1 in HSE06.", "r²SCAN": 2.8, "HSE06": 2.87}, {"member": "InAl3P4 (P-43m)", "r²SCAN": 2.11, "HSE06": 2.15, "rev-vdW-DF2": 2.08}, {"member": "YAl3N4 (Cm)", "note": "In HSE06 and DD-RSH-CAM a state came from a start with a further trapped hole, which r²SCAN wasn't given.", "r²SCAN": 2.91, "HSE06": 2.93, "rev-vdW-DF2": 2.79}, {"member": "InAl7N8 (Cm)", "r²SCAN": 5.83, "HSE06": 5.75, "rev-vdW-DF2": 5.61}, {"member": "Al7BN8 (Cm)", "r²SCAN": 5.72, "HSE06": 5.6, "rev-vdW-DF2": 5.64}, {"member": "LaAlO3 (R-3c)", "note": "It has no larger supercell.", "r²SCAN": 10.55, "HSE06": 10.17, "rev-vdW-DF2": 9.96}, {"member": "GaAl7N8 (Cm)", "r²SCAN": 6.71, "HSE06": 6.63, "rev-vdW-DF2": 6.42}, {"member": "ScAl7N8 (Cm)", "r²SCAN": 5.62, "HSE06": 5.56, "rev-vdW-DF2": 5.36}, {"member": "AlN (P6_3mc)", "r²SCAN": 6.62, "HSE06": 6.51, "rev-vdW-DF2": 6.3}, {"member": "Y3Al5O12 (Ia-3d)", "r²SCAN": 6.5, "HSE06": 6.43, "rev-vdW-DF2": 6.21}, {"member": "MgAl2O4 (Fd-3m)", "r²SCAN": 7.19, "HSE06": 7.09, "rev-vdW-DF2": 6.94}, {"member": "Al2O3 (R-3c)", "r²SCAN": 7.56, "HSE06": 7.33, "rev-vdW-DF2": 7.29}], "agreement": {"margin": 0.1, "all methods": {"on_each_member's_sign": {"agree": 25, "disagree": 0}, "on_each_pair's_order": {"agree": 274, "disagree": 0, "too_close_to_tell": 18}}, "rev-vdW-DF2 against HSE06": {"on_each_member's_sign": {"agree": 23, "disagree": 0}, "on_each_pair's_order": {"agree": 239, "disagree": 0, "too_close_to_tell": 14}, "mean_difference": -0.177, "mean_absolute_difference_as_percent_of_the_mean_size": 4.8, "mean_absolute_difference_in_changes_between_members_as_percent_of_their_mean_size": 3.9}, "r²SCAN against HSE06": {"on_each_member's_sign": {"agree": 21, "disagree": 0}, "on_each_pair's_order": {"agree": 196, "disagree": 0, "too_close_to_tell": 14}, "mean_difference": -0.00714, "mean_absolute_difference_as_percent_of_the_mean_size": 3.0, "mean_absolute_difference_in_changes_between_members_as_percent_of_their_mean_size": 6.1}, "r²SCAN+rVV10 against HSE06": {"on_each_member's_sign": {"agree": 4, "disagree": 0}, "on_each_pair's_order": {"agree": 4, "disagree": 0, "too_close_to_tell": 2}, "mean_difference": -0.217, "mean_absolute_difference_as_percent_of_the_mean_size": 19.2, "mean_absolute_difference_in_changes_between_members_as_percent_of_their_mean_size": 16.0}}}]}